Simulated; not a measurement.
{"formula": "CsPu3F9", "space_group": "Amm2", "property": "relaxed structure and formation energy", "method": {"name": "r²SCAN", "program": "dft", "known_error": "On compounds of Pa to Cm in our tests, with or without rVV10, it missed over 50 measured formation enthalpies by 0.07 to 0.08 eV per atom and 147 volumes by 2.2% on average."}, "notes": ["A learned potential took the relaxation's first steps, and DFT finished it. No distortion of lower symmetry was looked for, except any that an order of spins or orbitals brings, so the crystal may be unstable against one.", "The values with spin–orbit coupling rest on a further run, with no atom moved and the spins started along c. All the others leave it out. With Pa to Cm we haven't tested the coupling's effect on the formation energy against measurement, and it can differ much between functionals and between programs.", "The hull is built from a list of measured and predicted phases of these elements, in the same method. Most of those were relaxed by a learned potential and then loosely by DFT, which in a few left the potential's cell as it was.", "In our tests the cohesive energies of Th to Cm missed by up to 1 eV per atom.", "The density takes Pu's mass number as 244.", "A label such as Pu1 counts that element's sites, in the structure's order.", "The formation energy is relative to bcc Cs, distorted δ-Pu (not its usual form, antiferromagnetic in r²SCAN, unlike the real metal) and F₂ molecules.", "Our list of phases has no other structure of this formula, so none was compared.", "A partly filled 5f shell has several states in r²SCAN, and a calculation can end in one that is up to 0.1 eV per atom above the lowest, with another gap and another ranking of the magnetic orders. An order of the 5f electrons can distort a crystal far more here than it really does: in our tests it strained a cubic one by 3.5%.", "The moments on plutonium are the spins alone, without the orbital moment, which opposes the spin and is usually as large or larger. The real moments on plutonium, and their order, may be quite different, or they may vanish. With five 5f electrons plutonium's real moment is about 1 μB at most, and with six it is zero, so a larger spin here doesn't mean a larger real moment.", "Plutonium has no stable isotope, so this crystal is radioactive.", "r²SCAN can choose the wrong magnetic order, or give one to a crystal that really has none."], "caution": "Some of these results are doubtful; see the notes after them.", "structure": {"cell": {"a": 4.575, "b": 8.543, "c": 14.791}, "sites": [["Cs", "2a", 0, 0, 0], ["Pu", "2b", 0.5, 0, 0.4641], ["Pu", "4e", 0.5, 0.2338, 0.6977], ["F", "2a", 0, 0, 0.4637], ["F", "2b", 0.5, 0, 0.1562], ["F", "2b", 0.5, 0, 0.7772], ["F", "4d", 0, 0.244, 0.1858], ["F", "4e", 0.5, 0.1777, 0.3451], ["F", "4e", 0.5, 0.244, 0.5377]], "relaxed_in": "r²SCAN", "before_relaxation": {"source": "a calculated one from the Alexandria database", "space_group": "P6/mmm", "cell": {"a": 8.827, "c": 4.637}, "sites": [["Cs", "1a", 0, 0, 0], ["Pu", "3g", 0.5, 0, 0.5], ["F", "3f", 0.5, 0, 0], ["F", "6m", 0.1979, 0.3958, 0.5]]}}, "values": {"formation_energy_eV_per_atom": -3.775, "energy_above_hull_meV_per_atom": 118, "cohesive_energy_eV_per_atom": 5.18, "band_gap_eV": 0.61, "gap_is_direct": false, "least_direct_gap_eV": 0.63, "density_g_per_cm3": 5.95, "volume_Å3_per_atom": 22.23, "magnetic_order": "ferromagnetic", "kind_of_order_is_decided_in_this_method": false, "net_moment_μB_per_formula_unit": 16.0, "formation_energy_with_spin_orbit_eV_per_atom": -3.738, "band_gap_with_spin_orbit_eV": 0.66, "dimensions_of_bonding": 3, "is_polar": true, "nearest_neighbours_Å": {"Pu–F": 2.29, "Cs–F": 3.21}, "neighbours": {"Cs": "8 F (4 at 3.21, 2 at 3.25 and 2 at 3.45 Å) [2 more F at 4.01 Å]", "Pu1 and Pu2": "6 F at 2.29 to 2.37 Å [PuF₆ octahedron, angles 73 to 125°]", "F1 and F5": "2 Pu at 2.29 to 2.32 Å (158 to 180° apart)", "F2": "2 Pu at 2.36 Å (150° apart) and 2 Cs at 3.25 Å", "F3": "2 Pu at 2.32 Å (119° apart)", "F4": "2 Pu at 2.30 Å (167° apart) and 1 Cs at 3.45 Å", "F6": "2 Pu at 2.35 and 2.37 Å (115° apart) and 2 Cs at 3.21 Å"}, "shortest_distances_of_other_pairs_Å": {"Pu–Pu": 3.99}, "lowest_mixture_of_other_formulas": [{"formula": "PuF3", "space_group": "P6_3cm", "share_of_atoms": 0.667, "formation_energy_eV_per_atom": -4.194, "structure_is_by_analogy": true}, {"formula": "Cs2PuF5", "space_group": "Pnma", "share_of_atoms": 0.308, "formation_energy_eV_per_atom": -3.565, "structure_is_from": "Alexandria"}, {"formula": "Pu", "space_group": "C2/m", "share_of_atoms": 0.026, "formation_energy_eV_per_atom": -0.025, "lies_below_the_elements_reference": true, "structure_is_from": "the Materials Project"}], "energy_above_that_mixture_meV_per_atom": 118}, "notes_on_the_results": {"notes": ["Another state ties with parallel spins, which are shown by convention.", "The crystal's relaxation began in space group P6/mmm with 13 atoms in the primitive cell, and didn't keep that symmetry.", "Through its 6 F, each Pu shares corners with 6 Pu (Pu–F–Pu 115 to 180°). That count leaves out Cs.", "The magnetic order is undecided, since the lowest states are too close to rank with confidence.", "The gap depends on the order: in r²SCAN and on the same k-points, another state, with opposed spins and no net moment, has a gap that is 0.15 eV wider.", "The band gap is indirect, from a point near k = (0.49, 0.26, 1) to a point near k = (0.07, 0.55, 0). Both edges of the gap belong to the majority spin. The least direct gap within one spin lies at a point near k = (0.49, 0.65, 0). r²SCAN puts the filled 5f levels of plutonium too high and the empty ones too low, so the real gap may be much wider than r²SCAN's, as it was by 1.5 to 2 eV in our tests of three dioxides. Here k is in the reciprocal axes of the conventional cell.", "Spin–orbit coupling changes the gap by at most a third, and on average narrows the direct gaps by under a third of the least one, so the bands are taken not to be inverted by it."]}, "run_times": {"relaxation_and_ground_state": ["The learned potential PET-OMat, first guess at the structure, which DFT may not use (13 atoms): 8 s on 4 vCPUs (Intel Xeon).", "r²SCAN single point, 4 runs (13 atoms, spin-polarised): from 28 s (45 k-points) to 1.9 min (112 k-points, light settings) on 4 vCPUs, summing to 3.9 min.", "r²SCAN single point, 8 runs (spin-polarised): from 20 s (26 atoms, 4×4×4 k-mesh, light settings) to 2.1 min (26 atoms, 216 k-points) on 16 vCPUs (Intel Xeon), summing to 10 min.", "r²SCAN relaxation, 9 runs (spin-polarised): from 56 s (13 atoms, 432 k-points, 2 steps) to 22 min (26 atoms, 72 k-points, 24 steps) on 16 vCPUs, summing to 80 min.", "r²SCAN single point with band energies, 3 runs (13 atoms, 144 k-points, spin-polarised): from 49 s (bands at 11 k-points) to 67 s (bands at 83 k-points) on 16 vCPUs (Intel Xeon), summing to 2.9 min.", "r²SCAN single point with band energies (13 atoms, 54 k-points, bands at 17 k-points, spin-polarised): 1.7 min on 4 vCPUs (AMD EPYC).", "r²SCAN+SOC single point with band energies, 2 runs (13 atoms, 54 k-points): 4.3 min (bands at 17 k-points) and 26 min (with a search for the band edges over many further k-points) on 16 vCPUs (Intel Xeon).", "Together these used 33 vCPU-hours."]}}